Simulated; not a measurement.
{"formula": "KTmSe2", "space_group": "R-3m", "property": "refractive index and optical absorption", "method": {"name": "r²SCAN+rVV10 by independent particles, moved to HSE06's gap, without excitons, local fields, phonons or spin–orbit coupling", "program": "our DFT code", "known_error": "We have no test with 4f electrons held in the core, and in our tests on 54 other crystals with direct gaps over 1.2 eV, it missed the refractive index measured below the gap by 3% on average."}, "notes": ["The 4f electrons of Tm are held in the core, so every transition from or to them is missing, and the real crystal can absorb light below these onsets.", "The onsets share the error of HSE06's gap. In our tests on six semiconductors with 4f electrons in the core, HSE06's gap was narrower than the measured one, mostly an edge of absorption, by 0.35 eV on average and by up to 0.6.", "Coordinates of k are in the reciprocal axes of the conventional cell.", "The remaining notes are on the crystal's structure and ground state.", "Tm is calculated as trivalent, with its 4f electrons held in the core, so their moment and levels are left out. Its PAW file is pslibrary's, regenerated with an added f projector that was set by agreement with VASP.", "Tm's empty 4f level may really lie below the conduction band, and narrow the gap.", "The gap in r²SCAN+rVV10 is usually too narrow, unless a real 4f level lies inside it."], "values": {"refractive_index_at_long_wavelengths": 2.26, "electronic_permittivity": 5.12, "refractive_index_at_589_nm": 2.39, "refractive_index_at_589_nm_by_polarisation": {"across c": 2.44, "along c": 2.29}, "birefringence_at_long_wavelengths": 0.114, "birefringence_at_589_nm": 0.154, "abbe_number": 13, "onset_of_direct_absorption_at_1_per_μm_eV": 3.75, "onset_above_band_gap_eV": 0.99, "onset_of_direct_absorption_at_10_per_μm_eV": 3.81, "direct_absorption_at_589_nm_per_μm": 0, "efficiency_of_an_ideal_solar_cell_0.5_μm_thick_by_direct_absorption_percent": 0.3}, "structure": {"cell": {"a": 4.112, "c": 22.631}, "sites": [["K", "3a", 0, 0, 0], ["Tm", "3b", 0, 0, 0.5], ["Se", "6c", 0, 0, 0.235]], "relaxed_in": "r²SCAN+rVV10", "starting_structure": "a calculated one from the Alexandria database"}, "ground_state": {"method": "r²SCAN+rVV10", "program": "our DFT code", "energy_above_hull_meV_per_atom": 0, "magnetic_order_without_4f_moments": "none"}, "notes_on_the_results": {"notes": ["Every transition is moved up by 0.55 eV, which makes the least direct gap 3.75 eV, as in HSE06. The band gap in HSE06 is 2.77 eV, and without phonons nothing is absorbed between the two.", "The transition across r²SCAN+rVV10's least direct gap, at the zone-boundary point k = (0, 0.5, 1), is allowed: its Kane energy 2|p|²/m is 2.76 eV, as a mean over polarisations (4.1 across c and 0.00 along c). Another strong transition lies only 0.11 eV higher, and isn't counted.", "The polarisations' onsets lie close together: their spread, from where one reaches 1 per μm to where all do, is 0.03 eV.", "Up to 11 eV, the mean ε₂, smoothed by 0.1 eV, has peaks of 9.8 at 4.3 eV, 8.4 at 6.8 eV and 8.1 at 7.7 eV.", "Sunlight (AM1.5G) offers 3.4 mA/cm² above the band gap of 2.77 eV, of which a film 500 nm thick on a mirror, with no reflection at its front, absorbs 0.1 by direct transitions. With only the radiative loss of a perfect absorber with that gap, a film's efficiency would be 0.3%. With so indirect a gap a real film also absorbs with a phonon's help, as silicon does, and could be far more efficient."]}, "run_times": {"this_property": ["Our DFT code, HSE06 single point with band energies (4 atoms, 100 k-points, bands at 2 k-points): 34 s on 16 vCPUs (Intel Xeon).", "Our DFT code, r²SCAN+rVV10 single point with independent-particle optics (4 atoms, 196 k-points, 52 bands, k·p interpolation between the k-points): 45 s on 4 vCPUs (Intel Xeon).", "Our DFT code, r²SCAN+rVV10 single point with independent-particle optics (4 atoms, 196 k-points, 1 k-point for the optics, 15 empty bands): 17 s on 4 vCPUs (Intel Xeon).", "Together these used 13 vCPU-minutes."]}}